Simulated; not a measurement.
{"formula": "IrPdZn6", "space_group": "Pmm2", "property": "plasma frequency and Fermi velocity", "method": {"name": "r²SCAN", "program": "The DFT code and BoltzTraP2 26.3.1", "known_error": "In our tests on 28 metals, its plasma frequencies missed the measured ones by 13% in the median and were mostly too high, most of all in the magnets Fe and FeSn, at 1.7 and 2.6 times the measured."}, "notes": ["BoltzTraP2 interpolated the bands from 300 irreducible k-points. The sums over the Fermi surface are at 300 K, without spin–orbit coupling. The plasma frequency is Drude's, unscreened. All electrons are taken to have one mean free path λ, which isn't calculated. Correlations that make electrons heavier are left out."], "values": {"plasma_frequency_eV": 5.64, "rms_fermi_velocity_1e5_m_per_s": 7.49, "resistivity_times_mean_free_path_1e-16_ohm_m2": 12.3, "lowest_plasma_frequency_eV": 3.89, "highest_plasma_frequency_eV": 7.27, "resistivity_times_mean_free_path_along_best_axis_1e-16_ohm_m2": 7.59, "resistivity_times_mean_free_path_along_worst_axis_1e-16_ohm_m2": 24.8}, "structure": {"cell": {"a": 4.301, "b": 5.289, "c": 4.842}, "sites": [["Ir", "1a", 0, 0, 0], ["Pd", "1d", 0.5, 0.5, 0.331], ["Zn", "1b", 0, 0.5, 0.0176], ["Zn", "1c", 0.5, 0, 0.3027], ["Zn", "2g", 0, 0.242, 0.5057], ["Zn", "2h", 0.5, 0.2528, 0.8243]], "relaxed_in": "r²SCAN", "starting_structure": "a calculated one from the Open Quantum Materials Database"}, "ground_state": {"method": "r²SCAN", "program": "dft", "energy_above_hull_meV_per_atom": 14, "magnetic_order": "none"}, "notes_on_the_results": {"notes": ["The plasma frequency is 7.27 eV along a, 5.23 along c and 3.89 along b, with a root mean square of 5.64. On their own k-mesh, these sums have 0.30 states per eV and atom at the Fermi level.", "The resistivity times λ is 7.59 × 10⁻¹⁶ Ω m² along a, 14.0 along c and 24.8 along b, with a harmonic mean of 12.3."]}, "run_times": {"this_property": ["r²SCAN single point with band energies (8 atoms, 420 k-points, bands at 128 k-points): 27 s on 4 vCPUs (AMD EPYC).", "r²SCAN single point with band energies, 2 runs (8 atoms, 420 k-points): 15 s (bands at 300 k-points) and 20 s (bands at 320 k-points) on 16 vCPUs (AMD EPYC).", "BoltzTraP2, band interpolation and Boltzmann transport, 2 runs (8 atoms, 4 bands): 10 s (128 irreducible k-points) and 10 s (300 irreducible k-points) on 4 vCPUs (AMD EPYC).", "Together these used 12 vCPU-minutes."]}}